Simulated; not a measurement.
{"formula": "MnNiPdGa", "space_group": "F-43m", "property": "orbital make-up of the electronic states", "method": {"name": "r²SCAN, with Löwdin's projections of the states", "program": "our DFT code", "known_error": "In our tests on 61 crystals, our DFT code and VASP agreed within 0.05 eV on a centre and 1 point on a share nine times in ten, but another choice of orbitals often changes a share by 10 to 60% of itself, and typically moves a centre by 0.1 eV, or by 0.3 for an early metal's d and 0.7 for a metal's p."}, "notes": ["Our DFT code projects the states on free atoms' orbitals, made orthogonal by Löwdin's method, and our own script averages over energy, so counts and shares are approximate.", "A shell's centre is the mean energy of the middle 80% of its filled states, over all its element's atoms, and its marks are the means around their 10% and 90% points. Its count includes its share of the bonds, so a formally empty shell has one too.", "Energies are from the Fermi level, and states are counted down to −12 eV, or −17 for Ga 4s and Ga 4p. A shell may have gaps between its marks, so its centre is a mean and needn't be a level. Weight in a distant band can pull a mark far out, and the centre too.", "Densities of states are of both spins, and are converged to about 5%, except beside narrow peaks and in dips. Those at the Fermi level are averaged over about 0.1 eV, so beside a steep edge they take in its tail.", "The rest of the states lies in shells that aren't named, such as most elements' outer s, or in no orbital, as between the atoms. Most metals' empty p shells aren't projected on, so their neighbours' counts and shares take in part of that weight.", "The remaining notes are on the crystal's structure and ground state.", "r²SCAN can give a metal moments that are too large, or that the real one lacks, and can choose the wrong order."], "values": {"filled_shells": {"Mn 3d": {"electrons_per_atom": 5.5, "centre_eV": -3.11, "lower_mark_eV": -5.0, "upper_mark_eV": -1.4}, "Ni 3d": {"electrons_per_atom": 8.9, "centre_eV": -1.97, "lower_mark_eV": -3.6, "upper_mark_eV": -1.0}, "Pd 4d": {"electrons_per_atom": 9.3, "centre_eV": -3.98, "lower_mark_eV": -5.6, "upper_mark_eV": -1.9}, "Ga 4s": {"electrons_per_atom": 1.3, "centre_eV": -7.47, "lower_mark_eV": -9.3, "upper_mark_eV": -2.5}, "Ga 4p": {"electrons_per_atom": 2.7, "centre_eV": -3.84, "lower_mark_eV": -6.4, "upper_mark_eV": -0.8}}, "states_at_the_fermi_level_per_eV_per_atom": 0.57, "mean_states_per_eV_per_atom_in_ranges_from_the_fermi_level": {"−1.5 to 0 eV": 0.61, "−0.3 to 0 eV": 0.68, "0 to 0.3 eV": 0.49, "0 to 1.5 eV": 0.42}, "shares_at_the_fermi_level_percent": {"Ni 3d": 38, "Ga 4p": 20, "Pd 4d": 14, "Mn 3d": 14, "Ga 4s": 3, "the rest": 11}, "states_at_the_fermi_level_per_eV_per_atom_of_its_element": {"Mn 3d": 0.31, "Ni 3d": 0.87, "Pd 4d": 0.32, "Ga 4s": 0.063, "Ga 4p": 0.47}}, "structure": {"cell": {"a": 5.985}, "sites": [["Mn", "4a", 0, 0, 0], ["Ni", "4c", 0.25, 0.25, 0.25], ["Pd", "4d", 0.75, 0.75, 0.75], ["Ga", "4b", 0.5, 0.5, 0.5]], "relaxed_in": "r²SCAN", "starting_structure": "a calculated one from the Open Quantum Materials Database"}, "ground_state": {"method": "r²SCAN", "program": "our DFT code", "energy_above_hull_meV_per_atom": 65, "magnetic_order": "ferromagnetic"}, "notes_on_the_results": {"notes": ["Within 1.5 eV of the Fermi level the density of states, per eV and atom and averaged over about 0.1 eV, is highest (2.44) at the lower end of that range. Within 1.5 eV of the Fermi level it is lowest (0.31) at −0.60 eV."]}, "run_times": {"this_property": ["Our DFT code, r²SCAN single point with density of states (4 atoms, 10×10×10 k-mesh, 19×19×19 k-mesh for the density of states, spin-polarised): 71 s on 4 vCPUs (Intel Xeon)."]}}